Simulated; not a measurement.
{"formula": "Cs2SnP2Se6", "space_group": "P2_1/c", "property": "relaxed structure and ground state", "method": {"name": "PBE", "program": "dft", "in_general": "The crystal is relaxed with density functional theory in a plane-wave PAW code, using PBE, a GGA functional, with spin. DFT starts from a learned potential's guess (PET-MAD or PET-OMat) where that lies near the starting structure, and from the starting structure too where the guess goes far. A few collinear magnetic orders are tried wherever a moment survives, and the relaxation keeps the starting symmetry unless such an order lowers it. All this is at 0 K, for perfectly ordered crystals, without zero-point energy, spin–orbit coupling, a Hubbard U or long-range dispersion forces."}, "structure": {"cell": {"a": 10.475, "b": 13.43, "c": 11.318, "beta": 94.69}, "sites": [["Cs", "4e", 0.1306, 0.1677, 0.1091], ["Cs", "4e", 0.3408, 0.657, 0.8417], ["Sn", "4e", 0.2746, 0.0174, 0.7318], ["P", "4e", 0.0205, 0.0396, 0.4136], ["P", "4e", 0.4686, 0.5775, 0.4668], ["Se", "4e", 0.0023, 0.5754, 0.7724], ["Se", "4e", 0.1401, 0.6476, 0.1169], ["Se", "4e", 0.2086, 0.108, 0.438], ["Se", "4e", 0.2543, 0.5684, 0.4563], ["Se", "4e", 0.4501, 0.1885, 0.9095], ["Se", "4e", 0.4719, 0.0929, 0.2147]], "relaxed_in": "PBE", "starting_structure": "a measured one from the Crystallography Open Database", "before_relaxation": {"space_group": "P2_1/c", "cell": {"a": 10.23, "b": 12.99, "c": 10.95, "beta": 94.53}, "sites": [["Cs", "4e", 0.114, 0.1658, 0.0978], ["Cs", "4e", 0.3426, 0.6563, 0.8407], ["Sn", "4e", 0.2774, 0.0184, 0.7303], ["P", "4e", 0.022, 0.0396, 0.4123], ["P", "4e", 0.4707, 0.5792, 0.4663], ["Se", "4e", 0.0004, 0.5792, 0.7695], ["Se", "4e", 0.1366, 0.6526, 0.1178], ["Se", "4e", 0.2126, 0.1068, 0.4346], ["Se", "4e", 0.2551, 0.5718, 0.4591], ["Se", "4e", 0.4426, 0.1911, 0.9076], ["Se", "4e", 0.4643, 0.094, 0.217]]}}, "values": {"volume_Å3_per_atom": 36.07, "density_g_per_cm3": 3.85, "formation_energy_eV_per_atom": -0.626, "band_gap_eV": 1.8, "least_direct_gap_eV": 1.8, "magnetic_order": "none"}, "measured": ["Measured at 293 K: a = 10.230 Å, b = 12.990 Å, c = 10.950 Å and β = 94.53° (Haynes et al., Journal of the American Chemical Society, 2017; COD 4131436). The relaxed volume is 9.4% larger. In the measured cell, the relaxed fractional coordinates put every atom within 0.21 Å of its measured place."], "notes_on_the_results": {"notes": ["Relaxed Cs₂SnP₂Se₆: space group P2_1/c, 44 atoms in the primitive cell, 36.07 Å³ per atom, 3.85 g/cm³", "Neighbours: Cs1 has 10 Se at 3.71 to 4.42 Å [1 more Se at 4.60 Å]. Cs2 has 9 Se at 3.73 to 4.11 Å [1 more Se at 4.54 Å]. Sn has 6 Se (4 at 2.81 to 3.06 and 2 at 3.48 to 3.56 Å). P1 and P2 have 3 Se at 2.17 to 2.24 Å and 1 P at 2.29 to 2.30 Å. Se1, Se4 and Se6 have 1 P at 2.21 to 2.24 Å, 1 Sn at 2.81 to 3.06 Å (P–Se–Sn 80 to 85°) and 3 Cs at 3.73 to 4.25 Å. Se2 has 1 P at 2.23 Å, 1 Sn at 2.88 Å (P–Se–Sn 85°) and 4 Cs at 3.90 to 4.42 Å. Se3 has 1 P at 2.17 Å and 3 Cs (1 at 3.71, 1 at 3.83 and 1 at 4.00 Å). Se5 has 1 P at 2.17 Å, 1 Sn at 3.48 Å and 3 Cs (1 at 3.75, 1 at 4.00 and 1 at 4.20 Å). The shortest Sn–P distance is 3.46 Å and Cs–P 4.02 Å.", "Formation energy: −0.626 eV per atom, from bcc Cs (space group Im-3m), grey Sn (space group Fd-3m), black P (space group Cmce; measured enthalpies usually start from red P or else from white P, which lies higher) and trigonal Se (space group P3_121).", "Magnetism: no moments survive from a start with parallel spins.", "Band gap (PBE): 1.80 eV, direct, at Γ."]}, "run_times": {"this_calculation": ["The learned potential PET-MAD, first guess at the structure, which DFT may not use (44 atoms): 12 s on 4 vCPUs (AMD EPYC).", "PBE single point (44 atoms, 8 k-points, spin-polarised): 25 s on 16 vCPUs (AMD EPYC).", "PBE relaxation, 3 runs (44 atoms): from 37 s (8 k-points, 10 steps) to 83 s (36 k-points, 2 steps) on 16 vCPUs, summing to 2.6 min.", "PBE single point with band energies, 2 runs (44 atoms, 8 k-points): 23 s (bands at 5 k-points) and 48 s (bands at 39 k-points) on 16 vCPUs (AMD EPYC).", "Together these used 68 vCPU-minutes."]}}